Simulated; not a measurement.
{"formula": "Sc2SnTe", "space_group": "I4_1/amd", "property": "orbital make-up of the electronic states", "method": {"name": "r²SCAN+rVV10, with Löwdin's projections of the states", "program": "our DFT code", "known_error": "In our tests on 61 crystals, our DFT code and VASP agreed within 0.05 eV on a centre and 1 point on a share nine times in ten, but another choice of orbitals often changes a share by 10 to 60% of itself, and typically moves a centre by 0.1 eV, or by 0.3 for an early metal's d and 0.7 for a metal's p."}, "notes": ["Our DFT code projects the states on free atoms' orbitals, made orthogonal by Löwdin's method, and our own script averages over energy, so counts and shares are approximate.", "A shell's centre is the mean energy of the middle 80% of its filled states, over all its element's atoms, and its marks are the means around their 10% and 90% points. Its count includes its share of the bonds, so a formally empty shell has one too.", "Energies are from the Fermi level, and states are counted down to −17 eV. A shell may have gaps between its marks, so its centre is a mean and needn't be a level. Weight in a distant band can pull a mark far out, and the centre too.", "Densities of states are of both spins, and are converged to about 5%, except beside narrow peaks and in dips. Those at the Fermi level are averaged over about 0.1 eV, so beside a steep edge they take in its tail.", "The rest of the states lies in shells that aren't named, such as most elements' outer s, or in no orbital, as between the atoms. Most metals' empty p shells aren't projected on, so their neighbours' counts and shares take in part of that weight.", "The d shell of Sc is wide enough to take in part of the neighbours' states, so its weight in the filled states and at the Fermi level can be too high.", "These states are calculated without spin–orbit coupling, which would split Sn 5p and Te 5p."], "values": {"filled_shells": {"Sc 3d": {"electrons_per_atom": 1.8, "centre_eV": -2.08, "lower_mark_eV": -5.9, "upper_mark_eV": -0.6}, "Sn 5s": {"electrons_per_atom": 1.5, "centre_eV": -7.27, "lower_mark_eV": -7.9, "upper_mark_eV": -5.3}, "Sn 5p": {"electrons_per_atom": 3.4, "centre_eV": -1.66, "lower_mark_eV": -4.1, "upper_mark_eV": -0.7}, "Te 5s": {"electrons_per_atom": 1.7, "centre_eV": -12.26, "lower_mark_eV": -12.6, "upper_mark_eV": -11.2}, "Te 5p": {"electrons_per_atom": 4.6, "centre_eV": -3.93, "lower_mark_eV": -4.9, "upper_mark_eV": -2.4}}, "states_at_the_fermi_level_per_eV_per_atom": 0.18, "mean_states_per_eV_per_atom_in_ranges_from_the_fermi_level": {"−1.5 to 0 eV": 0.6, "−0.3 to 0 eV": 0.17, "0 to 0.3 eV": 0.19, "0 to 1.5 eV": 0.6}, "shares_at_the_fermi_level_percent": {"Sc 3d": 66, "Sn 5p": 22, "Te 5p": 7, "the rest": 5}, "states_at_the_fermi_level_per_eV_per_atom_of_its_element": {"Sc 3d": 0.24, "Sn 5s": 0.001, "Sn 5p": 0.16, "Te 5s": 0.001, "Te 5p": 0.052}}, "structure": {"origin_choice": 2, "cell": {"a": 5.866, "c": 11.772}, "sites": [["Sc", "8e", 0, 0.25, 0.1204], ["Sn", "4a", 0, 0.75, 0.125], ["Te", "4b", 0, 0.25, 0.375]], "relaxed_in": "r²SCAN+rVV10", "starting_structure": "a calculated one from the Alexandria database"}, "ground_state": {"method": "r²SCAN+rVV10", "program": "our DFT code", "energy_above_hull_meV_per_atom": 36, "magnetic_order": "none"}, "notes_on_the_results": {"notes": ["Within 1.5 eV of the Fermi level the density of states, per eV and atom and averaged over about 0.1 eV, is highest (1.47) at the upper end of that range. Within 1.5 eV of the Fermi level it is lowest (0.16) at −0.10 eV."]}, "run_times": {"this_property": ["Our DFT code, r²SCAN+rVV10 single point with density of states (8 atoms, 7×7×7 k-mesh, 13×13×13 k-mesh for the density of states): 17 s on 16 vCPUs (AMD EPYC)."]}}